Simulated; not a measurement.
{"formula": "V4CuAuC2", "space_group": "P-6m2", "property": "Mössbauer parameters", "of": {"nucleus": "197Au"}, "method": {"name": "r²SCAN", "program": "dft", "known_error": "Those of linear gold(I) were 11 to 38% too small, and those of square-planar gold(III) up to 1.9 mm/s off, most of all where the measured one is near zero."}, "notes": ["Spin–orbit coupling is left out, which can move the gradients at and beside Au. In our tests it moved some heavy elements' by next to nothing, and Bi's in Bi₂Se₃ by over half.", "The line was fitted to shifts from −1.47 to +2.45 mm/s, so one outside that range may be further off."], "values": {"sites": {"Au": {"isomer_shift_mm_per_s": null, "quadrupole_splitting_mm_per_s": -1.98, "Vzz_1e21_V_per_m2": -18.7, "asymmetry": 0, "Vzz_axis": "along c"}}}, "structure": {"cell": {"a": 2.902, "c": 12.998}, "sites": [["V", "2g", 0, 0, 0.3262], ["V", "2h", "1/3", "2/3", 0.1589], ["Cu", "1a", 0, 0, 0], ["Au", "1d", "1/3", "2/3", 0.5], ["C", "2i", "2/3", "1/3", 0.2426]], "relaxed_in": "r²SCAN", "starting_structure": "a calculated one from the Open Quantum Materials Database"}, "ground_state": {"method": "r²SCAN", "program": "dft", "energy_above_hull_meV_per_atom": 95, "magnetic_order": "none"}, "notes_on_the_results": {"notes": ["The parameters are for atoms at rest. Velocities are for the γ ray of 77.3 keV. The splitting has the sign of eQVzz, for the ground level's tabulated quadrupole moment Q of +547 mb (Stone, IAEA, INDC(NDS)-0833, 2021).", "At Au the isomer shift comes out as +2.63 mm/s.", "By Löwdin's projections in the DFT code, Au's d orbitals hold 9.60 electrons, and dxy + dx²−y² − (dxz + dyz)/2 − dz² is +0.07, with z along the axis of Vzz. These counts move charge from anions to cations, so they compare only between sites with like neighbours, and to about 0.03 electron. A positive imbalance makes Vzz more positive, but uneven p orbitals, which aren't counted, often outweigh it.", "The isomer shift is against a source in Pt, from the density at the nucleus by a straight line that is fitted to the measured shifts of 12 sites. It misses those by nearly a fifth of their range, so the shift isn't given as a value."]}, "run_times": {"this_property": ["r²SCAN single point with electric field gradients (8 atoms, 5,488 k-points): 2.4 min on 4 vCPUs (Intel Xeon).", "r²SCAN single point with electric field gradients on a coarser k-mesh as a check (8 atoms, 2,420 k-points): 42 s on 4 vCPUs (Intel Xeon).", "r²SCAN single point (8 atoms, 1,156 k-points): 43 s on 4 vCPUs (Intel Xeon).", "Together these used 15 vCPU-minutes."]}}